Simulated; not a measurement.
{"title": "Si in place of Ga, by its depth in GaN(10-10), strained by +3.0% in its plane", "sort": "surface segregation", "process": "epitaxy on GaN from the vapour, or its doping, pretreatment or contamination", "equation": "Si (deep) + Ga (shallow) → Si (shallow) + Ga (deep)", "surface": "GaN(10-10), strained by +3.0% in its plane: the unreconstructed m-plane. It is clean.", "series": [{"series": "surface segregation, as the strain changes (dopant: Si; its sublattice: cation sites; crystal: GaN; face: (10-10); cover: none)", "what_changes": "the strain", "here": "strained by +3.0% in its plane"}, {"series": "surface segregation, as the dopant changes (its sublattice: cation sites; crystal: GaN; face: (10-10); cover: none; strain: strained by +3.0% in its plane)", "what_changes": "the dopant", "here": "Si"}], "method": {"slab": "The slab has 10 atomic layers, and was built, before its strain, at the bulk's r²SCAN+rVV10 lattice constants. Its lowest two layers are held, as is the underside's ending of H. The top's reconstruction and cover were chosen, and weren't tested against others. The dopant was relaxed from the lattice's sites, and from those with four neighbours in the lattice also with one bond stretched. No other form, such as an interstitial, was searched for. For this record DFT relaxed all but the 48 held atoms of the slab's 176 (Ga₇₉SiN₈₀H₁₆), in a periodic cell of 13.09 by 10.66 Å at 90° (1.40 nm²) that is 25 Å high.", "dft": "Plane-wave PAW DFT in our DFT code, with a cutoff of 510 eV (around which the plane waves fade out), a 2×2 mesh of k-points shifted from Γ by 0.5 and 0.5 of a step, Gaussian smearing of 0.02 eV and a dipole correction. Structures were converged on r²SCAN+rVV10's own forces, to 0.03 eV/Å unless a doubt says otherwise, by our optimiser, in which a learned potential only chooses the next point. Each energy is then a single point with a search for lower electronic states, magnetic ones included. The values in HSE06-D3(BJ), rev-vdW-DF2 and RPBE are such single points on r²SCAN+rVV10's structures, and not those methods' own minima or saddles. RPBE has no dispersion term, so can put a state that dispersion binds, as it does a large adsorbed molecule, far too high. The values on a finer k-mesh are single points on the same structures.", "search": "Each slab was relaxed by DFT from the built lattice, with no search for rebuilt forms, so a lower form may exist.", "warnings": "The optimiser's points go through the program's interface for dynamics, which can warn of a trajectory's energy whenever the search jumps to an unrelated structure. A real change of electronic state at a given structure shows against its single point, and is then listed as a doubt."}, "known_errors": ["This sort of step missed our check against measurements. Against 6 measured segregation enthalpies on Si(001) and Ge(001), r²SCAN+rVV10 was off by 0.29 eV on average (53% of their mean size), and too low in 4. On the same structures the error was 0.30 eV (53%) in HSE06-D3(BJ), 0.26 eV (47%) in rev-vdW-DF2, 0.28 eV (51%) in RPBE. Of 9 differences over 0.3 eV between those cases, r²SCAN+rVV10 had the right sign in 8, and was off by 0.39 eV (72%) on average. The references are all one laboratory's, from growth that may not have reached equilibrium, and no compound was checked.", "On our structures, mostly of non-metals, VASP's single points repeated 133 of r²SCAN+rVV10's barriers to 0.008 eV on average (1% of their mean size), and 159 reaction energies to 0.012 eV (1%). A finer k-mesh moved such values by under 0.01 eV on average (under 1%), and by 0.17 eV at most.", "Segregation energies can depend more on the k-mesh than that average, where the dopant gives a carrier. A dopant can also give its carrier to the surface's own states, and its energy then needn't have levelled off by the deep reference's layer.", "Energies are electronic ones, extrapolated to no smearing, with no zero-point, thermal or entropy terms and no spin–orbit coupling. They hold for this slab and coverage, and the slab's size wasn't varied for this case."], "doubts": ["Some of these results are doubtful; see the notes after them."], "values": [{"quantity": "segregation energy to the top atomic layer", "definition": "The neutral slab's energy with the Si atom there, less that with it in the sixth atomic layer, so it's negative where the shallower site is favoured. There is one Si atom to 140 Å² of the face, so neither state is the dilute bulk's. A state whose carrier was spread out was also relaxed from the structure and moments of one in which it's trapped.", "eV": {"r²SCAN+rVV10": -0.15, "HSE06-D3(BJ)": -0.23, "rev-vdW-DF2": 0.17, "RPBE": 0.09, "r²SCAN+rVV10 on a finer k-mesh": 0.02}, "agreement": "The slab's 3 methods with dispersion disagree on the sign, and span 0.40 eV, or 267% of r²SCAN+rVV10's value. RPBE, without dispersion, has the opposite sign to r²SCAN+rVV10."}, {"quantity": "segregation energy to the second atomic layer", "definition": "As for the value before, at this site.", "eV": {"r²SCAN+rVV10": -0.93, "HSE06-D3(BJ)": -1.05, "rev-vdW-DF2": -0.69, "RPBE": -0.74, "r²SCAN+rVV10 on a finer k-mesh": -0.77}, "agreement": "The slab's 3 methods with dispersion agree on the sign, and span 0.36 eV, or 39% of r²SCAN+rVV10's value. RPBE, without dispersion, has the same sign as r²SCAN+rVV10."}, {"quantity": "segregation energy to the third atomic layer", "definition": "As for the value before, at this site.", "eV": {"r²SCAN+rVV10": -0.05, "HSE06-D3(BJ)": -0.16, "rev-vdW-DF2": 0.13, "RPBE": 0.06, "r²SCAN+rVV10 on a finer k-mesh": 0.11}, "agreement": "The slab's 3 methods with dispersion disagree on the sign, and span 0.29 eV. RPBE, without dispersion, has the opposite sign to r²SCAN+rVV10."}, {"quantity": "segregation energy to the fourth atomic layer", "definition": "As for the value before, at this site.", "eV": {"r²SCAN+rVV10": -0.2, "HSE06-D3(BJ)": -0.22, "rev-vdW-DF2": -0.19, "RPBE": -0.19, "r²SCAN+rVV10 on a finer k-mesh": -0.19}, "agreement": "The slab's 3 methods with dispersion agree on the sign, and span 0.03 eV, or 15% of r²SCAN+rVV10's value. RPBE, without dispersion, has the same sign as r²SCAN+rVV10."}], "notes": ["HSE06-D3(BJ)'s values are less sure, since the program warned of the state “Si in the fourth atomic layer” and the state “Si in the sixth atomic layer” (gap may close)."], "states": {"about": "All of these are r²SCAN+rVV10's, unless a key names another method. An atom's number is its place in the cell, and a bonded neighbour is any atom within about 1.3 times the sum of the covalent radii, which at a saddle can be a mere contact. Atoms' moments are Hirshfeld's. A slab's gap and edges are those of the whole thin slab at its k-points, surface states and underside included, so they aren't the material's own. Those points omit Γ, so they can overstate even the slab's gap, and serve only to compare states. The dipole is the whole cell's, and is positive where its positive end is on top.", "each": [{"state": "Si in the top atomic layer", "formula": "Ga₇₉SiN₈₀H₁₆", "forms_relaxed_by_dft": 1, "bonded_neighbours_Å": {"Si2": "N6 1.70, N23 1.85, N22 1.85"}, "bader_charges_e": {"Si2": 2.31}, "moments_muB": {"cell": 1.0, "Si2": 0.57}, "gap_eV": {"r²SCAN+rVV10": 1.08, "HSE06-D3(BJ)": 1.69}, "band_edges_from_the_vacuum_eV": {"r²SCAN+rVV10": {"highest_filled": -4.59, "lowest_empty": -3.51}, "HSE06-D3(BJ)": {"highest_filled": -4.79, "lowest_empty": -3.11}}, "dipole_e_Å": 0.13, "positions_Å": "Si2 4.91 2.72 19.12; N6 4.91 4.41 18.93; N22 3.39 1.99 18.36; N23 6.43 1.99 18.36"}, {"state": "Si in the second atomic layer", "formula": "Ga₇₉SiN₈₀H₁₆", "forms_relaxed_by_dft": 2, "bonded_neighbours_Å": {"Si18": "N13 1.71, N14 1.75, N46 1.82, N22 1.86"}, "bader_charges_e": {"Si18": 3.13}, "moments_muB": {"cell": 1.0, "Ga9": 0.55}, "gap_eV": {"r²SCAN+rVV10": 0.78, "HSE06-D3(BJ)": 1.24}, "band_edges_from_the_vacuum_eV": {"r²SCAN+rVV10": {"highest_filled": -4.28, "lowest_empty": -3.51}, "HSE06-D3(BJ)": {"highest_filled": -4.34, "lowest_empty": -3.11}}, "dipole_e_Å": 0.1, "positions_Å": "N13 1.78 -0.66 18.92; N14 4.76 -0.67 18.92; Si18 3.25 -0.08 18.27; N22 3.28 1.78 18.30; N46 3.27 -0.62 16.53"}, {"state": "Si in the third atomic layer", "formula": "Ga₇₉SiN₈₀H₁₆", "forms_relaxed_by_dft": 2, "bonded_neighbours_Å": {"Si34": "N22 1.78, N53 1.80, N38 1.80, N54 1.82"}, "bader_charges_e": {"Si34": 3.11}, "moments_muB": {"cell": 1.0, "Ga1": 0.53}, "gap_eV": {"r²SCAN+rVV10": 0.72, "HSE06-D3(BJ)": 1.17}, "band_edges_from_the_vacuum_eV": {"r²SCAN+rVV10": {"highest_filled": -4.34, "lowest_empty": -3.63}, "HSE06-D3(BJ)": {"highest_filled": -4.4, "lowest_empty": -3.23}}, "dipole_e_Å": -0.04, "positions_Å": "N22 3.30 2.00 18.11; Si34 3.26 2.65 16.45; N38 3.28 4.45 16.42; N53 1.77 2.03 15.66; N54 4.77 2.03 15.65"}, {"state": "Si in the fourth atomic layer", "formula": "Ga₇₉SiN₈₀H₁₆", "forms_relaxed_by_dft": 3, "bonded_neighbours_Å": {"Si50": "N46 1.78, N47 1.78, N78 1.79, N54 1.83"}, "bader_charges_e": {"Si50": 3.11}, "moments_muB": {"cell": 1.0}, "gap_eV": {"r²SCAN+rVV10": 0.08, "HSE06-D3(BJ)": 0.18}, "band_edges_from_the_vacuum_eV": {"HSE06-D3(BJ)": {"highest_filled": -3.28, "lowest_empty": -3.1}}, "dipole_e_Å": 0.08, "positions_Å": "N46 3.42 -0.63 16.36; N47 6.40 -0.63 16.36; Si50 4.91 -0.04 15.58; N54 4.91 1.80 15.60; N78 4.91 -0.63 13.89"}, {"state": "Si in the sixth atomic layer", "formula": "Ga₇₉SiN₈₀H₁₆", "forms_relaxed_by_dft": 3, "bonded_neighbours_Å": {"Si82": "N110 1.79, N77 1.79, N78 1.79, N86 1.82"}, "bader_charges_e": {"Si82": 3.11}, "moments_muB": {"cell": 0.97}, "gap_eV": {"r²SCAN+rVV10": 0.06, "HSE06-D3(BJ)": 0.15}, "band_edges_from_the_vacuum_eV": {"HSE06-D3(BJ)": {"highest_filled": -3.31, "lowest_empty": -3.16}}, "dipole_e_Å": -0.12, "positions_Å": "N77 1.78 -0.63 13.67; N78 4.76 -0.63 13.67; Si82 3.27 -0.03 12.88; N86 3.27 1.80 12.89; N110 3.27 -0.63 11.20"}]}, "notes_on_the_results": {"doubts": ["In the deep reference the dopant's carrier is spread out, while with the dopant in some shallower sites it's trapped on one other atom. Those values include that trapping, which a hybrid tends to favour.", "The repeat by r²SCAN+rVV10 on a finer k-mesh moves the segregation energy to the top atomic layer, segregation energy to the second atomic layer and segregation energy to the third atomic layer by over 0.15 eV."]}, "run_times": ["r²SCAN+rVV10 relaxation in our DFT code, with the learned potential PET-MAD choosing the steps, 11 runs (176 atoms): 423 to 1,344 s each on 32 vCPUs (AMD EPYC, Intel Xeon).", "r²SCAN+rVV10 single point in our DFT code, with a search for lower electronic states, 11 runs (176 atoms): 234 to 458 s each on 32 vCPUs (AMD EPYC, Intel Xeon).", "rev-vdW-DF2 single point in our DFT code, with a search for lower electronic states, 5 runs (176 atoms): 169 to 548 s each on 32 vCPUs (AMD EPYC, Intel Xeon).", "RPBE single point in our DFT code, with a search for lower electronic states, 5 runs (176 atoms): 148 to 389 s each on 32 vCPUs (AMD EPYC, Intel Xeon).", "HSE06-D3(BJ) single point in our DFT code, with a search for lower electronic states, 5 runs (176 atoms): 33 to 39 s each on one H200.", "r²SCAN+rVV10 single point in our DFT code, with a search for lower electronic states, 5 runs (176 atoms): 344 to 656 s each on 60 vCPUs (AMD EPYC)."]}